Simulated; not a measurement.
{"material": "amorphous Y₀.₇P₀.₃O₁.₈ on GaN", "family": "amorphous insulators on GaN and silicon carbide", "design": {"channel": "GaN", "host": "Y", "guest": "P", "share": 0.3, "nitrogen": 0}, "what": "band alignment of amorphous Y₀.₇P₀.₃O₁.₈ on GaN(0001)", "method": "The line-up is the mean of 10 stacks in r²SCAN, and the insulator's edges are the median of 6 vibrating cells in dielectric-dependent PBE0. All were quenched with the learned potential PET-MAD. The channel's edges are HSE06's, with spin–orbit coupling. The code is our DFT code, but for the channel's lattice and spin–orbit shift and the permittivity, which are VASP's. The interfaces are abrupt, with no interlayer. A stack has a gap if r²SCAN gives it over 0.3 eV at its one k-point. The others are averaged in, and the barriers are unsound if they are the majority. The optical permittivity is from r²SCAN in VASP.", "check_against_measurements": {"summary": "Barriers for holes were compared with 18 photoemission values from three groups, mostly of simple oxides on GaN. A change of insulator within one group's values was 0.63 eV off, against 1.03 eV for predicting no change, but among the metal oxides alone it was hardly better than predicting no change. Barriers for electrons failed the same check (1.6 eV off, no better than no change), and oxynitrides, the interface's own dipole and the other properties are unchecked.", "properties": {"barrier for holes": {"bar": "missed, with an error in a change of 0.63 eV, where 0.5 was allowed and predicting no change gives 1.03", "least_change_taken_as_resolved": "0.65 eV"}}, "failed": {"barrier for electrons": "an error in a change of 1.63 eV, against a bar of 0.50 and 1.60 for predicting no change"}}, "known_limit": "Against 12 measured cases on GaN and SiC, ten of this method's conduction edges were within about 0.8 eV, as often high as low. MgO's was about 3 eV too low, and that of an oxide of Al and Ti 1.5 eV too high. So a change in the barrier for electrons between insulators was no better than predicting none.", "caveats": ["By our own rule, a cell is partly crystallised if its cations' strongest Bragg peak is over half a perfect crystal's. Glassy ones have 0.15 to 0.4 of it, and some lie between.", "The hybrid's gaps of these glasses can miss those of real films by about 2 eV either way. Silica's is 9.9 eV against a measured 8.9 (Afanas'ev and Stesmans, 2000), and MgO's barriers on GaN are 2.3 eV for holes and 0.1 for electrons, against a measured 1.2 and 2.8 (Supardan and colleagues, 2019)."], "percent_of_stacks_with_a_gap": 100.0, "channel_gap_ev": 3.154, "values": {"electron_barrier_ev": 2.725, "hole_barrier_ev": 1.18, "insulator_gap_ev": 7.059, "density_g_cm3": 4.245, "optical_permittivity": 3.169}, "standard_errors_of_sampling": {"electron_barrier_ev": 0.158, "hole_barrier_ev": 0.154, "insulator_gap_ev": 0.112, "density_g_cm3": 0.037, "optical_permittivity": 0.023}, "partly_crystallised_but_counted_with_the_rest": {"stacks": "0 of 10", "cells_of_the_glass": "0 of 6"}, "definitions": "The barrier for holes is the channel's valence edge less the insulator's, and that for electrons is the insulator's conduction edge less the channel's. By our own rule, the glass's valence edge passes over one filled level for every 20 anions, which in oxides usually puts it 0.2 to 0.7 eV under the highest, and with nitrogen can put it further. Its conduction edge passes over up to as many empty levels that are spread over fewer than ten atoms.", "run_times": ["r²SCAN and HSE06 on the channel's crystal in our DFT code (4 atoms): 11 s on 16 vCPUs (Intel Xeon).", "melt, quench and vibrations of the glass with PET-MAD, 6 runs (101 atoms): 1,452 to 2,289 s each on 4 vCPUs (AMD EPYC).", "r²SCAN relaxation of the glass in our DFT code, 6 runs (101 atoms): 129 to 437 s each on 16 vCPUs (AMD EPYC).", "levels of the glass in our DFT code, once with HSE06 and twice with dielectric-dependent PBE0, 6 runs (101 atoms): 184 to 382 s each on 16 vCPUs (AMD EPYC).", "melt and quench of the insulator on the channel with PET-MAD, 10 runs (289 atoms): 930 to 1,934 s each on 16 vCPUs (AMD EPYC, Intel Xeon).", "r²SCAN relaxation of the stack in our DFT code, 10 runs (379 atoms): 433 to 1,016 s each on 16 vCPUs (AMD EPYC, Intel Xeon)."]}